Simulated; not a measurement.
{"formula": "Na6CoSe4", "space_group": "P6_3mc", "property": "piezoelectric response", "method": {"name": "r²SCAN, from the Berry phases and stresses of strained cells, the Born charges and the vibrations at Γ, at 0 K, with those charges from Berry phases, and with the electronic permittivity in HSE06, in its magnetic order", "program": "dft", "known_error": "In our tests of r²SCAN on three crystals like wurtzite, d₃₃ was 2 to 20% from the measured one, and a soft crystal's coefficients, or those whose electrons' and atoms' parts largely cancel, can be much further off; none of those tests was on a magnet."}, "notes": ["Perturbation theory here doesn't take r²SCAN with spin, so the electronic permittivity, on which k² and g rest in part, is HSE06's. In our tests HSE06's electronic permittivity was 5% below the measured one in MnO, and 7 to 25% below PBEsol+U's in four oxides.", "The coefficients are the independent ones of one domain, in Voigt's notation, with x along a and y in the plane of a and b. e is for a held strain, and d for a free crystal. Both change sign in the inverted crystal.", "The remaining notes are on the crystal's structure and ground state.", "r²SCAN can choose the wrong magnetic order, or give one to a crystal that really has none."], "caution": "The crystal's structure or ground state is in some doubt; see the notes after the results.", "values": {"largest_longitudinal_e_C_per_m2": 0.46, "largest_longitudinal_d_pC_per_N": 16.0, "largest_shear_d_pC_per_N": 18.8, "size_of_hydrostatic_d_pC_per_N": 4.0, "largest_longitudinal_g_mV_m_per_N": 189, "largest_thickness_coupling_k2_percent": 6.2, "largest_shear_thickness_coupling_k2_percent": 6.5, "largest_clamped_film_e31f_C_per_m2": 0.36, "largest_harvesting_figure_GPa": 1.6, "e_C_per_m2": {"e15": 0.11, "e31": 0.16, "e33": -0.46}, "d_pC_per_N": {"d15": 8.6, "d31": 6.0, "d33": -16.0}, "elastic_constants_GPa": {"C11": 50.2, "C12": 25.3, "C13": 18.2, "C33": 42.3, "C44": 12.7}}, "structure": {"cell": {"a": 9.256, "c": 7.134}, "sites": [["Na", "6c", 0.1482, 0.8518, 0], ["Na", "6c", 0.471, 0.529, 0.3265], ["Co", "2b", "1/3", "2/3", 0.71], ["Se", "2b", "1/3", "2/3", 0.0527], ["Se", "6c", 0.1884, 0.8116, 0.6021]], "relaxed_in": "r²SCAN", "starting_structure": "a calculated one from the Materials Project"}, "ground_state": {"method": "r²SCAN", "program": "dft", "energy_above_hull_meV_per_atom": 0, "magnetic_order": "antiferromagnetic"}, "notes_on_the_results": {"notes": ["The longitudinal e is largest in size along c, at −0.46 C/m². Of that, −0.14 comes from the electrons with the atoms held, and −0.32 from the atoms' shifts, to which the vibration at 128 cm⁻¹ (84% Na and 16% Se, by kinetic energy) gives −0.17.", "A plate's most nearly longitudinal thickness vibration has a coupling k² of up to 6.2%, with the plate's normal along c. Along it, the static permittivity with the cell held is 8.5, and the stiffness against stretching is 42 GPa. A shear thickness vibration's k² is up to 6.5%, with the normal along any direction 33° from c. Its motion is along (x, y, z) = (0.83, 0.00, −0.56) if the normal lies between x and z, with an e of 0.27 C/m² in size and a stiffness at zero field of 13.8 GPa. The static permittivity along that normal is 8.4.", "In a film that its substrate holds in the plane, the transverse coefficient e₃₁,f, which is the charge on its faces for a stretch in the plane, is up to 0.36 C/m² in size, with the film's normal along c. With that normal, e₃₁,f is +0.36 C/m² for any stretch in the plane. Of the +0.36, +0.12 comes from the electrons with the atoms held, and +0.24 from the atoms' shifts, to which the vibration at 134 cm⁻¹ (78% Na and 21% Se, by kinetic energy) gives +0.15. The harvesting figure e₃₁,f²/ε is up to 1.6 GPa, with the normal along c, where the film's relative permittivity is 9.1.", "In size, the largest longitudinal d is 16.0 pC/N, along c. The largest voltage coefficient g of a plate with electrodes on its faces, which is d over the free crystal's permittivity, both along its normal, is 189 mV m/N, along c. The largest shear coefficient of any cut is 18.8 pC/N in size, with the field along any direction 32° from c, and the shear in a plane that contains the field. The hydrostatic coefficient, which is the polarisation that an equal pressure on all sides gives, is 4.0 pC/N in size. For a field along the polar axis, in whichever sense gives the larger result, the least of the three principal strain coefficients is −6.0 pC/N.", "For comparison, the crystal was relaxed again and calculated wholly in PBEsol, with a U of 3.32 eV on Co. Its volume there is 0.6% smaller. Its gap on the k-mesh is then 1.81 eV. That gives a largest longitudinal e of 0.47 C/m² and d of 18.6 pC/N. That relaxation, and any run in PBEsol with phonons or Berry phases, count in this record's times, but not in its values.", "The remaining notes are on the crystal's structure and ground state.", "Without a U, the gap in r²SCAN of a compound with moments on an open d shell can be several times too narrow."]}, "run_times": {"this_property": ["r²SCAN finite-difference Γ-point phonons with their ground state (22 atoms, 36 k-points, spin-polarised): 14 min on 16 vCPUs (Intel Xeon).", "r²SCAN single point with Berry-phase polarisation, 22 runs (22 atoms, spin-polarised): from 22 s to 1.8 min (both of those: 4×4×4 k-mesh) on 16 vCPUs (Intel Xeon), summing to 19 min.", "HSE06 single point (22 atoms, 12 k-points, spin-polarised): 60 s on 16 vCPUs (Intel Xeon).", "HSE06 DFPT permittivity and Born charges with their ground state (22 atoms, 12 k-points, further k-points of its own for the field's response, spin-polarised): 16 min on 32 vCPUs (Intel Xeon).", "PBEsol+U single point, 4 runs (22 atoms, spin-polarised): from 13 s (12 k-points, light settings) to 37 s (36 k-points) on 4 vCPUs (AMD EPYC), summing to 1.7 min.", "PBEsol+U single point (22 atoms, 96 k-points, spin-polarised): 19 s on 16 vCPUs (AMD EPYC).", "PBEsol+U search for the lowest filling of the orbitals, 2 runs (22 atoms, 2×2×2 k-mesh, spin-polarised, light settings): 22 to 44 s each on 4 vCPUs (AMD EPYC).", "PBEsol+U relaxation (22 atoms, 36 k-points, spin-polarised, 4 steps): 23 s on 16 vCPUs (AMD EPYC).", "PBEsol+U single point with band energies, 2 runs (22 atoms, 96 k-points, spin-polarised): 33 s (bands at 27 k-points) and 35 s (bands at 50 k-points) on 16 vCPUs (AMD EPYC).", "PBEsol+U DFPT Γ-point phonons, permittivity and Born charges with their ground state (22 atoms, 36 k-points, further k-points of its own for the field's response, spin-polarised): 4.8 min on 16 vCPUs (Intel Xeon).", "PBEsol+U single point with Berry-phase polarisation, 3 runs (22 atoms, 80 k-points, spin-polarised): 47 to 50 s each on 4 vCPUs (Intel Xeon), summing to 2.4 min.", "PBEsol+U single point with Berry-phase polarisation, 2 runs (22 atoms, 80 k-points, spin-polarised): 37 s each on 16 vCPUs (Intel Xeon).", "Together these used 20 vCPU-hours."]}}